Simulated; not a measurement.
{"formula": "RbCaIBr2", "space_group": "P4mm", "property": "refractive index and optical absorption", "method": {"name": "r²SCAN+rVV10 by independent particles, moved to HSE06's gap, without excitons, local fields, phonons or spin–orbit coupling", "program": "dft", "known_error": "In our tests on 54 crystals with direct gaps over 1.2 eV, it missed the refractive index measured below the gap by 3% on average, while Abbe numbers were about a quarter too high, and absorption near the edge was often only half the measured."}, "notes": ["The onsets rest on HSE06's gap, which is too narrow in such halides, and leave out excitons, which lower a real edge and so take back part of that error. In our tests on five, that gap lay from 1.5 eV under the measured edge of absorption to 0.3 above it.", "The remaining notes are on the crystal's structure and ground state.", "The gap of a halide in r²SCAN+rVV10 is typically 25 to 35% too narrow, by our tests.", "With spin–orbit coupling a gap in r²SCAN+rVV10 is usually too narrow, so it needn't be nearer the real one than the gap without."], "caution": "Some of these results are doubtful; see the notes after them.", "values": {"refractive_index_at_long_wavelengths": 1.74, "electronic_permittivity": 3.03, "refractive_index_at_589_nm": 1.78, "refractive_index_at_589_nm_by_polarisation": {"across c": 1.77, "along c": 1.79}, "birefringence_at_long_wavelengths": 0.019, "birefringence_at_589_nm": 0.023, "abbe_number": 29, "onset_of_direct_absorption_at_1_per_μm_eV": 5.35, "onset_above_band_gap_eV": 0.26, "onset_of_direct_absorption_at_10_per_μm_eV": 5.73, "direct_absorption_at_589_nm_per_μm": 0, "efficiency_of_an_ideal_solar_cell_0.5_μm_thick_by_direct_absorption_percent": 0.0}, "structure": {"cell": {"a": 5.627, "c": 6.216}, "sites": [["Rb", "1a", 0, 0, 0], ["Ca", "1b", 0.5, 0.5, 0.4], ["I", "1b", 0.5, 0.5, 0.8943], ["Br", "2c", 0.5, 0, 0.3755]], "relaxed_in": "r²SCAN+rVV10", "starting_structure": "a calculated one, made by putting other elements into a structure from the Materials Project or the Crystallography Open Database and relaxing it with the learned potential PET-OMat"}, "ground_state": {"method": "r²SCAN+rVV10", "program": "dft", "energy_above_hull_meV_per_atom": 46, "magnetic_order": "none"}, "notes_on_the_results": {"notes": ["Every transition is moved up by 0.51 eV, which makes the least direct gap 5.28 eV, as in HSE06. The band gap in HSE06 is 5.09 eV, and without phonons nothing is absorbed between the two.", "The transition across r²SCAN+rVV10's least direct gap, at Γ, is allowed: its Kane energy 2|p|²/m is 2.09 eV, as a mean over polarisations (0.00 across c and 6.3 along c). Another strong transition lies only 0.06 eV higher, and isn't counted.", "The polarisations' onsets lie close together: their spread, from where one reaches 1 per μm to where all do, is 0.06 eV.", "Up to 12 eV, the mean ε₂, smoothed by 0.1 eV, has peaks of 5.2 at 6.8 eV, 4.4 at 8.2 eV and 4.6 at 9.0 eV.", "Spin–orbit coupling, which is left out, narrows the least direct gap by 0.27 eV, and may move the onsets by as much."]}, "run_times": {"this_property": ["HSE06 single point with band energies (5 atoms, 32 k-points, bands at 1 k-point): 6 s on 16 vCPUs (AMD EPYC).", "r²SCAN+rVV10 single point with independent-particle optics (5 atoms, 5×5×5 k-mesh, 64 bands, k·p interpolation between the k-points): 61 s on 4 vCPUs (Intel Xeon).", "r²SCAN+rVV10 single point with independent-particle optics (5 atoms, 5×5×5 k-mesh, 1 k-point for the optics, 23 empty bands): 35 s on 4 vCPUs (Intel Xeon).", "Together these used 8.0 vCPU-minutes."]}}